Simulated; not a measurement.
{"reaction": "[CrO2Cl2]2 → 2 CrO2Cl2", "what": "Splitting the dimer of dichlorodioxochromium, in the gas", "about": "Each species is calculated as one uncharged molecule in vacuum, in its lowest form found, whatever its form in a real solid, liquid or vapour. Molecules are chosen to fill series, and some have never been made.", "series": ["Splitting the dimer of MO2Cl2, in the gas"], "method": {"program": "The DFT code, in Gaussian basis sets, with all electrons and scalar relativity (X2C).", "structures": "Shapes, conformers and spins were searched with the learned potential OrbMol-v2. The lowest few of each spin were then relaxed in PBE0-D3(BJ), which also gave the harmonic vibrations. That used x2c-TZVPPall on C and H, and the energies' basis on other atoms.", "energies": "Single points on those structures, each with a search for lower electronic states, in x2c-TZVPPall (quadruple zeta from K on) with added diffuse functions, and with no counterpoise correction. Open shells are unrestricted, and so is a singlet where that lowers it. Each species has the spin that is lowest in ωB97M-V, which is the main method. ωB97M(2) is a double hybrid.", "CCSD(T)": "On restricted Hartree–Fock orbitals, in x2c-TZVPPall, plus MP2's change on going to x2c-QZVPPall with added diffuse functions. Hf to Hg instead have cc-pwCVTZ-PP and cc-pwCVQZ-PP, with core potentials. The valence is correlated, with any shells just under it, and the rest is frozen. It isn't extrapolated to a complete basis.", "thermal_terms": "An ideal gas at 1 bar, of rigid rotors with PBE0-D3(BJ)'s unscaled harmonic vibrations. The entropy of modes under about 100 cm⁻¹ is damped by Grimme's formula. Only one conformer counts, so entropies and free energies of floppy molecules are rough. All the methods share these terms, and the spin–orbit shift.", "charges_and_bond_orders": "Intrinsic charges and spin populations come from the DFT code's own form of intrinsic atomic orbitals, and bond orders are Wiberg–Mayer indices in similar orbitals.", "spin_orbit_coupling": "Only degenerate radicals' first-order lowering is counted, from their PBE0 orbitals, or for a free atom from the DFT code's built-in PBE atom."}, "check_against_measurements": "This reaction counts as unchecked, as the check had too few cases like it. On 20 measured enthalpies of splitting dimers (halides of Li, Na, K, Al, Ga, In, Sn and Fe, and Al2Me6), ωB97M-V is off by a mean of 5 kJ/mol (3.1%), and passes the marks that were set beforehand.", "check_of_the_search": "Of 139 random reactions that were searched again, with 2.5 times the effort and other random starts, 0 of 263 species and 2 of 32 saddles came out over 4 kJ/mol lower. The largest fall in a barrier was 41 kJ/mol (13%). The reaction enthalpies moved by a mean of 0.1 kJ/mol (0.04%). That leaves out 1 whose repeat hadn't ended.", "doubts": ["Some of these results are doubtful; see the notes after them."], "products_less_reactants": {"enthalpy_at_298_K_kJ_per_mol": {"ωB97M-V": 5.6, "PBE0-D3(BJ)": 8.3, "r²SCAN-D4": 7.3, "ωB97M(2)": 9.6, "CCSD(T)": 11.3}, "agreement": "The 5 values agree on its sign. They span 6 kJ/mol, or 102% of ωB97M-V's.", "its_parts_kJ_per_mol": {"ωB97M-V electronic energy": 10.6, "spin–orbit shift": 0.0, "PBE0-D3(BJ) zero-point energy": -1.0, "heating to 298 K": -4.0}, "PBE0-D3(BJ)_entropy_at_298_K_J_per_mol_K": 146, "ωB97M-V_Gibbs_energy_at_1_bar_kJ_per_mol": {"298 K": -38, "500 K": -73, "700 K": -108}, "D3(BJ)_dispersion's_part_of_PBE0's_value_kJ_per_mol": 13.6}, "ceilings_on_the_rate": {"method": "A rough ceiling, as no path was searched: the equilibrium constant, times the rate at which the two products would rejoin if every collision of hard spheres 5 Å across did so, and at most kT/h. A barrier to rejoining, a change of spin or the need to line up makes the real rate lower, perhaps by powers of ten. It's the forward rate alone, in the high-pressure limit, so a small molecule at a reactor's pressure can be far slower, and a surface far faster. The rates aren't checked against measurements, and an error of 10 kJ/mol changes one 8-fold at 300 °C. The methods share their entropies, whose error can be tenfold too, and isn't in the spread.", "200 °C": "In every method it's at the cap that kT/h sets, 10^13.0 per s, so the energies don't limit it.", "300 °C": "In every method it's at the cap that kT/h sets, 10^13.1 per s, so the energies don't limit it.", "400 °C": "In every method it's at the cap that kT/h sets, 10^13.1 per s, so the energies don't limit it."}, "species": [{"species": "[CrO2Cl2]2", "name": "dichlorodioxochromium dimer", "formula": "Cl4Cr2O4", "spin": "singlet", "starts_relaxed": {"by the learned potential": 48, "by DFT, until clearly higher": 4}, "in_PBE0-D3(BJ)": {"bonds_to_the_centre": [{"ligand": "O", "count": 4, "distances_Å": {"Cr–O": 1.537}, "bond_order": 1.9, "relaxed_force_constant_N_per_m": 901, "ligand's_intrinsic_charge_e": -0.37}, {"ligand": "Cl", "count": 4, "distances_Å": {"Cr–Cl": 2.102}, "bond_order": 0.87, "relaxed_force_constant_N_per_m": 286, "ligand's_intrinsic_charge_e": -0.28}], "angles_degrees": {"Cl–Cr–Cl": [111], "Cl–Cr–O": [109], "O–Cr–O": [109]}, "distance_between_the_centres_Å": 4.203, "bond_order_between_the_centres": 0.0, "centre's_charge_e": {"intrinsic": 1.3, "Bader": 2.01}, "dipole_moment_D": 0.0, "highest_filled_level_eV": -9.76, "orbital_gap_eV": 4.81, "zero_point_energy_kJ_per_mol": 55.6, "entropy_at_298_K_J_per_mol_K": 506, "strongest_harmonic_infrared_bands_[cm⁻¹,km/mol]": [[277, 2], [381, 14], [502, 45], [526, 266], [1134, 481]], "atoms_Å": "Cr 0.000 0.000 0.000; O 0.105 0.191 1.521; O -1.279 0.692 -0.498; Cl -0.106 -2.054 -0.436; Cl 1.666 0.887 -0.920; Cr -0.397 4.005 1.211; O -0.498 3.813 -0.310; O 0.878 3.308 1.713; Cl -0.282 6.059 1.645; Cl -2.067 3.120 2.127"}}, {"species": "CrO2Cl2", "name": "dichlorodioxochromium", "formula": "Cl2CrO2", "spin": "singlet", "starts_relaxed": {"by the learned potential": 16, "by DFT, until clearly higher": 3}, "in_PBE0-D3(BJ)": {"bonds_to_the_centre": [{"ligand": "O", "count": 2, "distances_Å": {"Cr–O": 1.536}, "bond_order": 1.91, "relaxed_force_constant_N_per_m": 905, "ligand's_intrinsic_charge_e": -0.37}, {"ligand": "Cl", "count": 2, "distances_Å": {"Cr–Cl": 2.102}, "bond_order": 0.87, "relaxed_force_constant_N_per_m": 286, "ligand's_intrinsic_charge_e": -0.28}], "angles_degrees": {"Cl–Cr–Cl": [111], "Cl–Cr–O": [109], "O–Cr–O": [109]}, "centre's_charge_e": {"intrinsic": 1.3, "Bader": 2.01}, "dipole_moment_D": 0.69, "highest_filled_level_eV": -9.8, "orbital_gap_eV": 4.83, "zero_point_energy_kJ_per_mol": 27.3, "entropy_at_298_K_J_per_mol_K": 326, "strongest_harmonic_infrared_bands_[cm⁻¹,km/mol]": [[380, 7], [502, 15], [525, 136], [1132, 271]], "atoms_Å": "Cr 0.000 0.000 0.000; O -0.193 -1.102 -1.053; O -1.359 0.654 0.291; Cl 0.749 -0.856 1.768; Cl 1.319 1.454 -0.753"}}], "notes_on_the_results": {"doubts": ["The DFT code warned of CrO2Cl2 in CCSD(T) (failed full ci check), so that method's value is less sure."], "remarks": ["The lowest dimer found is a loose pair, with no bonded bridge."]}, "run_times": ["search over shapes, conformers and spins, with the learned potential OrbMol-v2, 2 runs (5 to 10 atoms): 28 to 128 s each on 4 vCPUs (AMD EPYC).", "PBE0-D3(BJ) relaxations and vibrations, in the DFT code (10 atoms): 1,635 s on 8 vCPUs (AMD EPYC).", "single points in four functionals, with PBE0's charges and bond orders, in the DFT code (10 atoms): 168 s on 8 vCPUs (AMD EPYC).", "PBE0-D3(BJ) relaxations and vibrations, in the DFT code (5 atoms): 214 s on 4 vCPUs (AMD EPYC).", "single points in four functionals, with PBE0's charges and bond orders, in the DFT code (5 atoms): 53 s on 4 vCPUs (AMD EPYC).", "CCSD(T) in a triple-zeta basis, and MP2 in a quadruple-zeta one, in the DFT code (10 atoms): 1,558 s on 16 vCPUs (AMD EPYC).", "CCSD(T) in a triple-zeta basis, and MP2 in a quadruple-zeta one, in the DFT code (5 atoms): 102 s on 8 vCPUs (AMD EPYC)."]}